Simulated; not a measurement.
{"formula": "DyB2C2", "space_group": "P4/mbm", "property": "electric field gradients and quadrupole couplings", "method": {"name": "r²SCAN", "program": "our DFT code", "known_error": "In our tests on 74 crystals, 83 quadrupole couplings of various elements lay typically 10% from the measured ones, and within 25% four times in five, though small ones can be far off."}, "notes": ["The gradients are for atoms at rest. Vzz is the tensor's principal value of largest size. A coupling is the size of eQVzz/h, for the isotope's tabulated quadrupole moment Q (Stone, IAEA, INDC(NDS)-0833, 2021).", "In our tests on five metals of lanthanides with 4f in the core, each relaxed in both codes, our DFT code's and VASP's gradients at atoms other than the lanthanide and Pt differed by up to a quarter, and small ones and their asymmetries by more.", "Any hyperfine field from the 4f moments of Dy is left out.", "The remaining notes are on the crystal's structure and ground state.", "Dy is calculated as trivalent, with its 4f electrons held in the core, so their moment and levels are left out. Its PAW file is pslibrary's, regenerated with an added f projector that was set by agreement with VASP."], "caution": "Some of these results are doubtful; see the notes after them.", "structure": {"cell": {"a": 5.331, "c": 3.563}, "sites": [["Dy", "2a", 0, 0, 0], ["B", "4h", 0.1364, 0.6364, 0.5], ["C", "4h", 0.3378, 0.8378, 0.5]], "relaxed_in": "r²SCAN", "starting_structure": "a measured one from the Crystallography Open Database"}, "values": {"sites": {"Dy": {"Vzz_1e21_V_per_m2": null}, "B": {"Vzz_1e21_V_per_m2": 1.46, "asymmetry": 0.24, "Vzz_axis": "along c", "isotope": "11B", "quadrupole_coupling_size_MHz": 1.43, "highest_NQR_line_MHz": 0.721}, "C": {"Vzz_1e21_V_per_m2": 1.85, "asymmetry": 0.18}}}, "ground_state": {"method": "r²SCAN", "program": "our DFT code", "energy_above_hull_meV_per_atom": 0, "magnetic_order_without_4f_moments": "none"}, "notes_on_the_results": {"notes": ["In 10²¹ V/m², Vzz comes out as +2.32 (asymmetry 0.00) at Dy. That isn't given as a value, since the 4f electrons are frozen as a round shell, which leaves out their own gradient.", "By Löwdin's projections, B's p orbital along the axis of Vzz holds 0.76 electrons, and the two across it 0.80 each on average. These counts move charge from anions to cations, so they compare only between sites with like neighbours, and to about 0.03 electron. In our tests an imbalance of under 0.2 electron followed the gradient poorly.", "At C, a coarser mesh of k-points may change the gradient by up to a quarter, or by 0.04 × 10²¹ V/m² where it is small."]}, "run_times": {"this_property": ["Our DFT code, r²SCAN single point with electric field gradients (10 atoms, 3,872 k-points): 8 s on 16 vCPUs (AMD EPYC).", "Our DFT code, r²SCAN single point with electric field gradients (10 atoms, 1,800 k-points): 9 s on 4 vCPUs (AMD EPYC).", "Our DFT code, r²SCAN single point (10 atoms, 882 k-points): 10 s on 4 vCPUs (AMD EPYC).", "Together these used 3.4 vCPU-minutes."]}}